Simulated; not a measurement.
{"formula": "Li23Sr6", "space_group": "Fm-3m", "property": "electric field gradients and quadrupole couplings", "method": {"name": "r²SCAN", "program": "dft", "known_error": "In our tests on 74 crystals, 83 quadrupole couplings of various elements lay typically 10% from the measured ones, and within 25% four times in five, though small ones can be far off."}, "notes": ["The gradients are for atoms at rest. Vzz is the tensor's principal value of largest size. A coupling is the size of eQVzz/h, for the isotope's tabulated quadrupole moment Q (Stone, IAEA, INDC(NDS)-0833, 2021). A site's number counts its element's sites in the structure's order."], "caution": "Some of these results are doubtful; see the notes after them.", "values": {"sites": {"Li1": {"Vzz_1e21_V_per_m2": 0.0}, "Li2": {"Vzz_1e21_V_per_m2": 0.03}, "Li3": {"Vzz_1e21_V_per_m2": -0.03}, "Li4": {"Vzz_1e21_V_per_m2": 0.03}, "Sr": {"Vzz_1e21_V_per_m2": 1.02, "asymmetry": 0.0, "isotope": "87Sr", "quadrupole_coupling_size_MHz": 7.49, "highest_NQR_line_MHz": 1.25}}}, "structure": {"cell": {"a": 14.932}, "sites": [["Li", "4a", 0, 0, 0], ["Li", "24d", 0, 0.25, 0.25], ["Li", "32f", 0.1213, 0.1213, 0.1213], ["Li", "32f", 0.3226, 0.3226, 0.3226], ["Sr", "24e", 0.2941, 0, 0]], "relaxed_in": "r²SCAN", "starting_structure": "a measured one from the Crystallography Open Database"}, "ground_state": {"method": "r²SCAN", "program": "dft", "energy_above_hull_meV_per_atom": 0, "magnetic_order": "none"}, "notes_on_the_results": {"notes": ["At Sr, a coarser mesh of k-points may change the gradient by up to a quarter, or by 0.04 × 10²¹ V/m² where it is small.", "At Li2 the asymmetry comes out as 0.63, with Vzz along ⟨110⟩, and 7Li's coupling and highest NQR line as 0.024 and 0.013 MHz. Only Vzz is given as a value, and it shows only that the gradient is near zero, since in a metal so small a one may be mostly the k-mesh's noise.", "At Li3 the asymmetry comes out as 0.00, with Vzz along ⟨111⟩ (towards a neighbouring Li), and 7Li's coupling and highest NQR line as 0.033 and 0.017 MHz. Only Vzz is given as a value, and it shows only that the gradient is near zero, since in a metal so small a one may be mostly the k-mesh's noise.", "At Li4 the asymmetry comes out as 0.00, with Vzz along ⟨111⟩, and 7Li's coupling and highest NQR line as 0.026 and 0.013 MHz. Only Vzz is given as a value, and it shows only that the gradient is near zero, since in a metal so small a one may be mostly the k-mesh's noise."]}, "run_times": {"this_property": ["r²SCAN single point with electric field gradients (29 atoms, 5×5×5 k-mesh): 8 s on 16 vCPUs (AMD EPYC).", "r²SCAN single point with electric field gradients (29 atoms, 4×4×4 k-mesh): 13 s on 4 vCPUs (AMD EPYC).", "Together these used 3.0 vCPU-minutes."]}}